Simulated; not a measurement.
{"material": "amorphous Al₃₈In₃₆Sn₂₆ oxide", "family": "amorphous oxide semiconductors", "design": {"base": "In", "second": "Al", "second_percent": 38, "third": "Sn", "third_percent": 26, "fourth": null, "fourth_percent": 0}, "nominal_atomic_percent": {"Al": 14.45, "In": 13.69, "O": 61.98, "Sn": 9.89}, "method": "One cell of this glass, which learned potentials quenched from the melt and DFT then relaxed. One cell's values scatter about the glass's. Springs kept the hot anions from pairing. So fast a quench leaves more disorder than a real glass has, and the composition may really crystallise or unmix. VASP then calculated the cells in r²SCAN+rVV10 at one k-point, without spin. A cell counts as relaxed if no force is over 0.15 eV/Å. A learned potential proposes how the ions follow a strain or a field, and directions in which it slides are pinned. That can leave one cell's modulus a fifth too high. The moduli are Voigt's averages, an upper bound. Neighbours are counted within 1.32 times the cation's usual distance to its three nearest anions, and their means are over the cations. The mean bond length averages each kind of bond's median. The formation energy is from the elements' crystals and molecules, whose runs had their own cutoff and k-meshes, with no correction. The electrons' responses are plain r²SCAN's. The spectrum is of independent electrons on a finer mesh, with the empty bands raised by HSE06's shift. Tauc's line is fitted where α is 30,000 to 200,000 per cm, and no gap is given where it ends well below the cells' lowest transitions. The index is at 633 nm, from ε∞ in a finite field, with that spectrum's dispersion.", "check_against_measurements": {"summary": "Against measurements on dense films and bulk glasses of oxides and oxynitrides, this method's mean error, and its root-mean-square error in a change, were: density 1% low and 5% (45 cases); Young's modulus 18% low and 21% (29 cases); index 1% high and 3% (34 cases); dielectric constant κ 3% low and 37% (76 cases); Tauc gap 13% low and 23% (31 cases, and 1 with no value). Over amorphous materials of all sorts, they were 1% high and 2% for 50 bond lengths, and 1% high and 13% for 53 coordination numbers. No formation energy or thermal conductivity was compared.", "properties": {"density": {"bar": "met", "least_change_taken_as_resolved": "12%"}, "Young's modulus": {"bar": "missed, with an error in a change of 21% (23% among films), against a bar of 11% and 64% for predicting no change", "least_change_taken_as_resolved": "26%"}, "refractive index": {"bar": "missed, with an error in a change of 4.1% among films, against a bar of 3.5% and 19% for predicting no change", "least_change_taken_as_resolved": "7%"}, "dielectric constant κ": {"bar": "missed, with an error in a change of 37% (45% among films), against a bar of 15% and 90% for predicting no change", "least_change_taken_as_resolved": "57%"}, "mean bond length": {"bar": "missed, with an error in a change of 2.7% among films, against a bar of 2% and 22% for predicting no change", "least_change_taken_as_resolved": "4%"}, "mean coordination number": {"bar": "missed, with an error in a change of 13% (15% among films), against a bar of 10% and 69% for predicting no change", "least_change_taken_as_resolved": "17%"}}}, "atoms_in_the_cell": {"Al": 14, "In": 14, "O": 62, "Sn": 10}, "density_g_per_cm3": 5.565, "youngs_modulus_gpa": 113.556, "mean_coordination": 5.132, "mean_bond_length_angstrom": 2.002, "formation_energy_ev_per_atom": -2.266, "static_dielectric_constant": 13.294, "refractive_index": 1.932, "bulk_modulus_gpa": 96.957, "shear_modulus_gpa": 43.515, "electronic_dielectric_constant": 3.596, "hse06_gap_between_levels_at_gamma_ev": 3.008, "failures": [], "structure_from_the_learned_potential": {"cubic_cell_side_angstrom": 10.767, "positions_angstrom": {"Al": [[10.044, 7.304, 1.2], [1.151, 9.57, 8.874], [9.532, 7.849, 5.759], [6.93, 10.022, 0.413], [2.385, 10.083, 0.803], [8.196, 9.502, 3.367], [3.149, 0.502, 7.379], [8.95, 0.208, 8.447], [9.324, 0.228, 5.329], [7.815, 6.405, 3.373], [1.307, 8.93, 2.906], [10.731, 4.344, 0.88], [4.516, 6.315, 5.443], [1.781, 6.451, 10.138]], "In": [[3.016, 6.618, 2.357], [1.966, 3.076, 9.22], [7.75, 2.28, 0.347], [7.17, 4.965, 6.484], [10.576, 2.715, 6.138], [9.873, 7.422, 8.649], [2.091, 8.389, 5.964], [3.168, 2.923, 1.533], [6.152, 0.443, 6.382], [4.86, 4.499, 9.303], [1.539, 5.414, 7.149], [5.306, 8.776, 3.086], [5.739, 4.334, 2.857], [3.058, 0.563, 3.826]], "O": [[9.406, 6.195, 2.401], [6.131, 8.913, 9.25], [10.673, 5.478, 8.519], [8.502, 10.25, 10.328], [6.961, 5.173, 4.351], [2.621, 5.194, 9.201], [10.638, 3.935, 2.628], [6.46, 3.897, 10.635], [2.99, 9.009, 2.177], [7.868, 5.284, 8.655], [3.259, 1.296, 5.812], [0.314, 7.431, 6.457], [8.588, 1.905, 9.181], [4.8, 0.822, 7.981], [3.291, 0.824, 1.037], [9.165, 8.887, 1.994], [2.651, 3.576, 7.138], [3.91, 2.893, 10.222], [1.215, 3.152, 0.498], [8.8, 3.722, 6.665], [1.821, 9.691, 4.451], [4.306, 7.206, 3.918], [0.64, 8.441, 1.252], [10.191, 9.601, 8.47], [5.254, 9.339, 6.209], [7.207, 8.085, 3.719], [0.887, 10.674, 2.254], [3.516, 9.65, 10.15], [0.603, 5.959, 0.63], [7.349, 2.777, 2.393], [1.008, 10.427, 10.427], [7.709, 0.203, 4.564], [5.647, 6.329, 9.867], [9.546, 9.318, 4.758], [4.986, 10.649, 3.782], [9.198, 4.144, 0.016], [6.127, 0.776, 10.736], [9.621, 1.36, 1.305], [7.619, 10.265, 7.46], [7.245, 10.546, 2.165], [8.925, 7.139, 10.564], [5.511, 3.914, 7.415], [1.27, 7.071, 3.505], [10.253, 1.481, 4.444], [5.945, 2.155, 5.29], [3.875, 4.841, 1.906], [6.875, 5.936, 1.843], [2.475, 1.098, 8.881], [3.154, 7.055, 0.313], [5.878, 6.655, 6.551], [4.737, 2.428, 2.899], [0.684, 4.503, 5.357], [1.215, 7.809, 9.191], [5.824, 8.735, 1.056], [9.715, 0.871, 6.871], [8.412, 7.667, 7.116], [3.056, 6.663, 6.385], [2.045, 2.258, 3.25], [0.227, 2.907, 8.169], [4.344, 4.666, 4.83], [9.133, 6.455, 4.794], [2.215, 9.792, 7.451]], "Sn": [[4.252, 3.122, 6.036], [9.279, 3.829, 8.661], [6.383, 1.31, 3.322], [10.121, 10.218, 0.784], [4.718, 8.029, 10.339], [10.678, 5.562, 3.884], [4.289, 0.878, 9.975], [0.214, 1.894, 2.644], [6.562, 8.424, 7.37], [7.475, 5.644, 10.679]]}}, "structure_relaxed_by_dft": {"cubic_cell_side_angstrom": 10.751, "positions_angstrom": {"Al": [[10.036, 7.302, 1.203], [1.149, 9.552, 8.853], [9.523, 7.832, 5.749], [6.908, 9.999, 0.394], [2.378, 10.053, 0.805], [8.185, 9.494, 3.351], [3.13, 0.507, 7.359], [8.927, 0.206, 8.424], [9.318, 0.222, 5.315], [7.802, 6.401, 3.367], [1.298, 8.922, 2.912], [10.706, 4.34, 0.885], [4.509, 6.303, 5.454], [1.788, 6.449, 10.14]], "In": [[3.01, 6.601, 2.373], [1.958, 3.072, 9.213], [7.733, 2.274, 0.344], [7.173, 4.953, 6.459], [10.577, 2.701, 6.126], [9.854, 7.404, 8.64], [2.106, 8.37, 5.941], [3.167, 2.916, 1.522], [6.112, 0.425, 6.343], [4.854, 4.49, 9.28], [1.533, 5.409, 7.15], [5.289, 8.764, 3.093], [5.737, 4.328, 2.835], [3.058, 0.556, 3.802]], "O": [[9.394, 6.201, 2.407], [6.141, 8.91, 9.258], [10.645, 5.464, 8.506], [8.479, 10.247, 10.301], [6.954, 5.159, 4.333], [2.615, 5.189, 9.201], [10.615, 3.937, 2.632], [6.436, 3.891, 10.634], [2.995, 9.009, 2.196], [7.854, 5.281, 8.642], [3.254, 1.292, 5.79], [0.323, 7.415, 6.444], [8.564, 1.904, 9.16], [4.786, 0.828, 7.957], [3.28, 0.814, 1.035], [9.169, 8.885, 1.985], [2.651, 3.569, 7.132], [3.902, 2.887, 10.204], [1.2, 3.138, 0.51], [8.798, 3.711, 6.646], [1.807, 9.691, 4.451], [4.287, 7.198, 3.936], [0.661, 8.426, 1.253], [10.167, 9.582, 8.468], [5.226, 9.295, 6.208], [7.198, 8.078, 3.711], [0.881, 10.661, 2.243], [3.506, 9.625, 10.127], [0.604, 5.949, 0.637], [7.356, 2.782, 2.388], [1.007, 10.408, 10.407], [7.708, 0.198, 4.543], [5.642, 6.326, 9.839], [9.532, 9.293, 4.74], [4.992, 10.639, 3.802], [9.178, 4.141, 0.02], [6.105, 0.775, 10.719], [9.603, 1.368, 1.291], [7.594, 10.251, 7.429], [7.234, 10.53, 2.145], [8.914, 7.135, 10.554], [5.516, 3.901, 7.4], [1.265, 7.074, 3.523], [10.233, 1.479, 4.422], [5.948, 2.159, 5.271], [3.868, 4.833, 1.899], [6.864, 5.94, 1.836], [2.459, 1.094, 8.864], [3.156, 7.048, 0.334], [5.877, 6.638, 6.556], [4.741, 2.42, 2.87], [0.687, 4.501, 5.358], [1.221, 7.794, 9.181], [5.807, 8.717, 1.061], [9.713, 0.857, 6.86], [8.404, 7.66, 7.103], [3.067, 6.655, 6.421], [2.047, 2.262, 3.245], [0.226, 2.897, 8.158], [4.331, 4.663, 4.816], [9.108, 6.431, 4.801], [2.205, 9.774, 7.43]], "Sn": [[4.249, 3.117, 6.025], [9.264, 3.823, 8.645], [6.386, 1.314, 3.31], [10.102, 10.216, 0.763], [4.712, 8.014, 10.322], [10.662, 5.557, 3.892], [4.275, 0.875, 9.951], [0.218, 1.899, 2.628], [6.554, 8.406, 7.371], [7.463, 5.635, 10.664]]}}, "run_times": ["melt and quench on the learned potential PET-MAD-S 1.6 (with VASP's single points, to correct its pressure), 6 runs (97 to 100 atoms): 2,379 to 4,351 s each on 16 vCPUs (AMD EPYC, Intel Xeon).", "r²SCAN+rVV10 relaxation in VASP, 6 runs (97 to 100 atoms): 355 to 709 s each on 16 vCPUs (AMD EPYC, Intel Xeon).", "r²SCAN response to a field in VASP, 4 runs (100 atoms): 1,707 to 3,138 s each on 16 vCPUs (AMD EPYC).", "r²SCAN+rVV10 force constants in VASP, 4 runs (100 atoms): 747 to 1,174 s each on 16 vCPUs (AMD EPYC).", "r²SCAN+rVV10 elastic constants in VASP, 6 runs (97 to 100 atoms): 931 to 1,755 s each on 16 vCPUs (AMD EPYC, Intel Xeon).", "HSE06 levels in VASP, 4 runs (100 atoms): 103 to 471 s each on 16 vCPUs (AMD EPYC, Intel Xeon).", "r²SCAN optical spectrum in VASP, 4 runs (100 atoms): 827 to 2,564 s each on 16 vCPUs (AMD EPYC, Intel Xeon)."]}